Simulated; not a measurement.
{"formula": "BaScO2F", "space_group": "P4/mmm", "property": "large polarons", "method": {"name": "r²SCAN, by Fröhlich's model and Feynman's solution of it, from the band masses, the Born charges and the vibrations at Γ", "program": "dft", "known_error": "In our tests on six simple semiconductors and halides, the electrons' coupling lay within 20% of the value that follows from measurements in five (listed by Devreese, arXiv:cond-mat/0004497) and was half of it in CuCl (whose measured phonon we took from memory), and holes, edges of d or f bands and compounds of Pb, Bi or Po weren't tested."}, "notes": ["Masses are in electron masses, at the polar phonons' energy from each band edge, and α is the Fröhlich coupling. The model leaves out short-range forces, which can trap a carrier whatever its α.", "The remaining notes are on the crystal's structure and ground state.", "The gap in r²SCAN is typically 20 to 30% too narrow, by our tests."], "structure": {"cell": {"a": 4.164, "c": 4.161}, "sites": [["Ba", "1a", 0, 0, 0], ["Sc", "1d", 0.5, 0.5, 0.5], ["O", "2e", 0, 0.5, 0.5], ["F", "1c", 0.5, 0.5, 0]], "relaxed_in": "r²SCAN", "starting_structure": "a calculated one from the Alexandria database"}, "values": {"electron_frohlich_coupling": 3.81, "electron_polaron_binding_meV": 225, "electron_polaron_mass_m_e": null, "hole_frohlich_coupling": 5.32, "hole_polaron_binding_meV": 305, "hole_polaron_mass_m_e": null, "mean_longitudinal_polar_phonon_meV": 55}, "ground_state": {"method": "r²SCAN", "program": "dft", "energy_above_hull_meV_per_atom": 75, "magnetic_order": "none"}, "notes_on_the_results": {"notes": ["ε∞ is 3.87 and ε₀ is 60.6, and 1/ε∞ − 1/ε₀, as a mean over directions, is 0.239. The longitudinal polar modes that screen most lie between 20 and 81 meV. One mean stands for them only roughly.", "Electrons, at Γ: the conductivity mass is 0.91, and α uses ⟨√m⟩² = 0.97, over 2 bands. Summed over the polar modes, α is 3.81, and with a mean phonon of 56 meV the length √(ħ/2mω) is 8.4 Å. The polaron is bound by 225 meV, and its mass is 2.5. With the band's anisotropy, the coupling adds to the polaron's mass, to first order, as α = 4.38 would in a round band. The bands' mixing, which is left out, would make the polaron heavier. By direction and band, the masses run from about 0.49 to 3.9 or more, so one mass stands for them only roughly. The band is no ellipsoid, and by a rough estimate its warping could change the polaron's mass by over a fifth. So the polaron's mass counts as no value.", "Holes, at A: the conductivity mass is 1.4, and α uses ⟨√m⟩² = 1.7. Summed over the polar modes, α is 5.32, and with a mean phonon of 53 meV the length √(ħ/2mω) is 6.5 Å. The polaron is bound by 305 meV, and its mass is 12. With the band's anisotropy, the coupling adds to the polaron's mass, to first order, as α = 6.96 would in a round band. By direction and band, the masses run from about 0.83 to 17 or more, so one mass stands for them only roughly. The polaron's mass counts as no value, since at so strong a coupling it rises steeply with any error in α, and the carrier may trap itself.", "Each band within 0.12 eV of an edge is calculated out to 0.4 Å⁻¹ from it, and interpolated smoothly between the calculated directions. The conductivity mass is from the carriers' mean squared speed in those bands, by Boltzmann's weights. Their kT is set to two fifths of the phonons' energy, so that a parabolic band's current would be carried at that energy.", "For the coupling and the range of masses, a band is taken as a parabola in each direction, which understates α and the polaron's mass where it flattens further out. Where it doesn't reach the phonons' energy, the parabola is fitted where it comes nearest to that, and is rough. In the coupling, a split-off band counts by its Boltzmann factor at 300 K, or is left out if it's over 0.04 eV away and flat in some direction. A polaron's mass is the conductivity mass times the factor that Feynman's whole solution gives for the ellipsoid that best fits its band."]}, "run_times": {"this_property": ["r²SCAN DFPT Γ-point phonons, permittivity and Born charges with their ground state (5 atoms, 128 k-points, further k-points of its own for the field's response): 22 s on 4 vCPUs (AMD EPYC).", "r²SCAN single point with band energies, 2 runs (5 atoms, 128 k-points, bands at 49 k-points): 10 s each on 4 vCPUs (AMD EPYC).", "Together these used 2.8 vCPU-minutes."]}}